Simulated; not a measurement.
{"formula": "BaNi2Sb2", "space_group": "P2_1/m", "property": "Bader charges", "method": {"name": "r²SCAN, with Bader's analysis of the density", "program": "our DFT code", "known_error": "In our tests on over 100 crystals, our DFT code's and VASP's mean charges of an element differed by 0.01 e in the median, and by about 0.3 e at most, in perchlorates, where our DFT code's match a calculation with all the electrons."}, "notes": ["Sites are numbered by element in the order of the structure's list, and are given only where an element's atoms differ by 0.05 e or more.", "A Bader charge is not an oxidation state: in a salt it's usually smaller, and in an alloy it also counts how the atoms share the space.", "Our own script averages the atoms' charges, and gives any maximum of the density on a bond between two like atoms of a non-metal or metalloid to those atoms.", "Electrons between the atoms, as in an electride, count as an atom's unless the density has a maximum there.", "The values leave out spin–orbit coupling."], "values": {"mean_charges_e": {"Ba": 1.23, "Ni": -0.27, "Sb": -0.34}, "charges_of_unlike_sites_e": {"Ni1": -0.34, "Ni2": -0.21, "Sb1": -0.49, "Sb2": -0.2}, "mean_basin_volumes_Å3": {"Ba": 24.7, "Ni": 16.2, "Sb": 26.4}}, "structure": {"cell": {"a": 4.605, "b": 4.587, "c": 10.399, "beta": 90.68}, "sites": [["Ba", "2e", 0.2459, 0.25, 0.2434], ["Ni", "2e", 0.2519, 0.25, 0.6173], ["Ni", "2e", 0.7818, 0.25, 0.0006], ["Sb", "2e", 0.2657, 0.25, 0.8802], ["Sb", "2e", 0.7495, 0.25, 0.4996]], "relaxed_in": "r²SCAN", "starting_structure": "a calculated one from the Open Quantum Materials Database"}, "ground_state": {"method": "r²SCAN", "program": "our DFT code", "energy_above_hull_meV_per_atom": 40, "magnetic_order": "none"}, "notes_on_the_results": {"notes": ["The remaining notes are on the crystal's structure and ground state.", "The crystal lies 40 meV per atom above another structure of this formula, one built by analogy with a form of BaNi₂As₂, in space group C2/m."]}, "run_times": {"this_property": ["Our DFT code, r²SCAN single point with Bader charges (10 atoms, 432 k-points): 22 s on 16 vCPUs (AMD EPYC)."]}}